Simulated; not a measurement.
{"formula": "CaPd2Al3", "space_group": "Cmcm", "property": "Bader charges", "method": {"name": "r²SCAN, with Bader's analysis of the density", "program": "our DFT code", "known_error": "In our tests on over 100 crystals, our DFT code's and VASP's mean charges of an element differed by 0.01 e in the median, and by about 0.3 e at most, in perchlorates, where our DFT code's match a calculation with all the electrons."}, "notes": ["Sites are numbered by element in the order of the structure's list, and are given only where an element's atoms differ by 0.05 e or more.", "A Bader charge is not an oxidation state: in a salt it's usually smaller, and in an alloy it also counts how the atoms share the space.", "Our own script averages the atoms' charges, and gives any maximum of the density on a bond between two like atoms of a non-metal or metalloid to those atoms.", "Electrons between the atoms, as in an electride, count as an atom's unless the density has a maximum there."], "caution": "The crystal's structure or ground state is in some doubt; see the notes after the results.", "structure": {"cell": {"a": 9.887, "b": 8.184, "c": 5.48}, "sites": [["Ca", "4c", 0, 0.152, 0.25], ["Pd", "8e", 0.2856, 0, 0], ["Al", "4c", 0, 0.5451, 0.25], ["Al", "8g", 0.1846, 0.7759, 0.25]], "relaxed_in": "r²SCAN", "starting_structure": "a calculated one from the Alexandria database"}, "values": {"mean_charges_e": {"Ca": 1.38, "Pd": -2.35, "Al": 1.11}, "charges_of_unlike_sites_e": {"Al1": 1.2, "Al2": 1.06}, "mean_basin_volumes_Å3": {"Ca": 15.0, "Pd": 28.5, "Al": 12.9}}, "ground_state": {"method": "r²SCAN", "program": "our DFT code", "energy_above_hull_meV_per_atom": 71, "magnetic_order": "none"}, "notes_on_the_results": {"notes": ["The remaining notes are on the crystal's structure and ground state.", "The crystal lies 71 meV per atom above another structure of this formula, a measured one (COD 1552428) in space group P6/mmm."]}, "run_times": {"this_property": ["Our DFT code, r²SCAN single point with Bader charges (12 atoms, 420 k-points): 18 s on 16 vCPUs (Intel Xeon)."]}}